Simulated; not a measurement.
{"formula": "Nb6FeIn", "space_group": "Pm-3", "property": "electric field gradients and quadrupole couplings", "method": {"name": "r²SCAN", "program": "dft", "known_error": "In our tests on 74 crystals, none a known magnet or with a U, 83 quadrupole couplings lay typically 10% from the measured ones, but small ones can be far off, and in four salts with nearly degenerate d orbitals Fe's Mössbauer splittings were mostly 1.6 to 3 times too large."}, "notes": ["The gradients are for atoms at rest. Vzz is the tensor's principal value of largest size. A coupling is the size of eQVzz/h, for the isotope's tabulated quadrupole moment Q (Stone, IAEA, INDC(NDS)-0833, 2021).", "Spin–orbit coupling is left out, which can move the gradients at and beside In. In our tests it moved some heavy elements' by next to nothing, and Bi's in Bi₂Se₃ by over half.", "The gradients are those of the magnetic state, whose order, uneven filling of the orbitals or slight distortion can give a site a gradient or an asymmetry that the structure's symmetry forbids. Where it makes a site's atoms differ, the largest is given. An NQR line leaves out the hyperfine field of that order, which would split it.", "The remaining notes are on the crystal's structure and ground state.", "r²SCAN puts the magnetic metals Cr, Fe and Co too low in energy beside many of their compounds, so one that has been made can seem unstable, most of all where that element is among its competing phases.", "r²SCAN can give a metal moments that are too large, or that the real one lacks, and can choose the wrong order."], "values": {"sites": {"Nb": {"Vzz_1e21_V_per_m2": 12.6, "asymmetry": 0.48, "Vzz_axis": "along ⟨100⟩ (towards a neighbouring Nb)", "isotope": "93Nb", "quadrupole_coupling_size_MHz": 97.3, "highest_NQR_line_MHz": 15.9}, "Fe": {"Vzz_1e21_V_per_m2": 0.0}, "In": {"Vzz_1e21_V_per_m2": 0.0}}}, "structure": {"cell": {"a": 5.209}, "sites": [["Nb", "6f", 0.2392, 0, 0.5], ["Fe", "1a", 0, 0, 0], ["In", "1b", 0.5, 0.5, 0.5]], "relaxed_in": "r²SCAN", "starting_structure": "a calculated one from the Alexandria database"}, "ground_state": {"method": "r²SCAN", "program": "dft", "energy_above_hull_meV_per_atom": 46, "magnetic_order": "antiferromagnetic"}, "notes_on_the_results": {"notes": ["By Löwdin's projections, Nb's d orbitals hold 4.38 electrons, and dxy + dx²−y² − (dxz + dyz)/2 − dz² is −0.20, with z along the axis of Vzz. These counts move charge from anions to cations, so they compare only between sites with like neighbours, and to about 0.03 electron. A positive imbalance makes Vzz more positive, but uneven p orbitals, which aren't counted, often outweigh it."]}, "run_times": {"this_property": ["r²SCAN single point with electric field gradients, 2 runs (16 atoms, spin-polarised): 21 s (7×7×7 k-mesh) and 36 s (9×9×9 k-mesh) on 16 vCPUs (AMD EPYC).", "r²SCAN single point (16 atoms, 7×7×7 k-mesh, spin-polarised): 24 s on 16 vCPUs (AMD EPYC).", "Together these used 22 vCPU-minutes."]}}